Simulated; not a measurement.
{"material": "amorphous Zr₅₈Nb₂₆Al₁₆ oxide", "family": "amorphous high-κ oxides", "design": {"base": "Zr", "second": "Nb", "second_percent": 26, "third": "Al", "third_percent": 16, "fourth": null, "fourth_percent": 0, "nitrogen": 0}, "nominal_atomic_percent": {"Al": 5.25, "Nb": 8.52, "O": 67.21, "Zr": 19.02}, "method": "One cell of this glass, which learned potentials quenched from the melt and DFT then relaxed. One cell's values scatter about the glass's. Springs kept the hot anions from pairing. So fast a quench leaves more disorder than a real glass has, and the composition may really crystallise or unmix. VASP then calculated the cells in r²SCAN+rVV10 at one k-point, without spin. A cell counts as relaxed if no force is over 0.15 eV/Å. A learned potential proposes how the ions follow a strain or a field, and directions in which it slides are pinned. That can leave one cell's modulus a fifth too high. The moduli are Voigt's averages, an upper bound. Neighbours are counted within 1.32 times the cation's usual distance to its three nearest anions, and their means are over the cations. The mean bond length averages each kind of bond's median. The formation energy is from the elements' crystals and molecules, whose runs had their own cutoff and k-meshes, with no correction. The electrons' responses are plain r²SCAN's. The spectrum is of independent electrons on a finer mesh, with the empty bands raised by HSE06's shift. Tauc's line is fitted where α is 30,000 to 200,000 per cm, and no gap is given where it ends well below the cells' lowest transitions. The index is at 633 nm, from ε∞ in a finite field, with that spectrum's dispersion.", "check_against_measurements": {"summary": "Against measurements on dense films and bulk glasses of oxides and oxynitrides, this method's mean error, and its root-mean-square error in a change, were: density 1% low and 5% (45 cases); Young's modulus 18% low and 21% (29 cases); index 1% high and 3% (34 cases); dielectric constant κ 3% low and 37% (76 cases); Tauc gap 13% low and 23% (31 cases, and 1 with no value). Over amorphous materials of all sorts, they were 1% high and 2% for 50 bond lengths, and 1% high and 13% for 53 coordination numbers. No formation energy or thermal conductivity was compared.", "properties": {"density": {"bar": "met", "least_change_taken_as_resolved": "12%"}, "Young's modulus": {"bar": "missed, with an error in a change of 21% (23% among films), against a bar of 11% and 64% for predicting no change", "least_change_taken_as_resolved": "26%"}, "refractive index": {"bar": "missed, with an error in a change of 4.1% among films, against a bar of 3.5% and 19% for predicting no change", "least_change_taken_as_resolved": "7%"}, "dielectric constant κ": {"bar": "missed, with an error in a change of 37% (45% among films), against a bar of 15% and 90% for predicting no change", "least_change_taken_as_resolved": "57%"}, "Tauc gap": {"bar": "missed, with an error in a change of 23%, against a bar of 9% and 39% for predicting no change", "least_change_taken_as_resolved": "26%"}, "mean bond length": {"bar": "missed, with an error in a change of 2.7% among films, against a bar of 2% and 22% for predicting no change", "least_change_taken_as_resolved": "4%"}, "mean coordination number": {"bar": "missed, with an error in a change of 13% (15% among films), against a bar of 10% and 69% for predicting no change", "least_change_taken_as_resolved": "17%"}}}, "known_limit": "In the comparison with measurements, five of nine films with much La or Zr had a calculated κ of 1.6 to 1.8 times the measured one, though two of LaLuO₃ had a third too little. So a rise in κ that comes from adding either may not be real.", "atoms_in_the_cell": {"Al": 5, "Nb": 9, "O": 68, "Zr": 19}, "density_g_per_cm3": 5.045, "youngs_modulus_gpa": 109.345, "mean_coordination": 6.152, "mean_bond_length_angstrom": 2.062, "formation_energy_ev_per_atom": -3.353, "bulk_modulus_gpa": 81.956, "shear_modulus_gpa": 42.792, "failures": [], "structure_from_the_learned_potential": {"cubic_cell_side_angstrom": 10.784, "positions_angstrom": {"Al": [[3.727, 7.029, 10.696], [2.712, 4.46, 9.351], [4.426, 8.418, 6.252], [2.371, 4.379, 1.183], [4.324, 2.013, 10.511]], "Nb": [[7.293, 7.572, 6.15], [0.448, 6.677, 6.875], [4.253, 10.363, 1.765], [9.313, 1.582, 7.717], [3.289, 1.987, 3.701], [2.022, 9.037, 8.552], [7.573, 10.112, 3.4], [2.054, 8.934, 3.992], [7.606, 3.763, 0.37]], "O": [[4.117, 1.636, 8.851], [10.282, 0.165, 1.028], [2.456, 3.674, 7.833], [3.276, 3.423, 10.697], [10.339, 2.122, 6.072], [5.729, 10.371, 0.387], [1.242, 9.273, 2.346], [3.723, 8.163, 4.687], [1.443, 5.106, 10.367], [4.191, 5.366, 4.274], [8.519, 5.353, 1.347], [0.434, 7.662, 5.063], [7.844, 6.766, 9.189], [2.158, 7.063, 3.234], [10.261, 7.952, 10.698], [6.648, 3.713, 1.991], [5.977, 9.064, 5.701], [4.085, 8.464, 1.339], [5.047, 0.742, 6.474], [8.643, 2.218, 0.216], [0.831, 4.99, 1.914], [1.588, 10.677, 9.367], [9.678, 10.261, 3.557], [2.007, 7.111, 7.653], [3.38, 0.757, 0.666], [6.62, 6.577, 4.55], [6.871, 4.475, 9.545], [3.505, 5.867, 1.279], [6.095, 2.188, 10.745], [0.349, 3.774, 4.331], [0.63, 2.458, 1.007], [1.505, 5.473, 5.729], [8.278, 8.554, 4.696], [10.189, 7.03, 2.399], [7.301, 5.704, 6.923], [5.4, 7.455, 10.089], [9.407, 4.421, 10.131], [3.883, 5.75, 9.342], [7.198, 3.843, 4.742], [5.246, 6.967, 6.865], [8.974, 0.016, 6.565], [9.508, 0.333, 9.28], [5.922, 9.416, 2.774], [10.341, 6.448, 8.715], [2.477, 8.102, 10.049], [5.136, 4.193, 7.329], [7.144, 0.624, 4.719], [2.657, 2.282, 5.605], [8.168, 8.508, 2.056], [1.488, 1.393, 3.442], [4.953, 2.865, 4.72], [4.934, 1.327, 2.705], [0.046, 2.397, 8.555], [7.907, 9.325, 10.367], [7.297, 1.0, 8.387], [3.316, 10.433, 3.468], [3.005, 3.401, 2.629], [7.356, 8.902, 7.681], [9.287, 5.592, 4.319], [0.186, 8.893, 7.703], [9.215, 7.578, 6.737], [3.49, 9.296, 7.439], [8.358, 3.172, 7.296], [1.166, 10.03, 5.226], [6.188, 6.771, 1.993], [7.585, 0.601, 2.07], [8.904, 2.475, 3.462], [10.24, 4.81, 6.828]], "Zr": [[7.457, 0.627, 10.42], [6.751, 10.708, 6.716], [4.172, 2.394, 7.11], [6.634, 2.34, 3.428], [8.799, 5.051, 8.343], [10.543, 1.571, 2.582], [4.282, 6.774, 2.988], [5.644, 4.867, 5.491], [0.587, 5.792, 3.755], [10.493, 5.853, 0.364], [1.145, 3.463, 6.303], [8.098, 6.563, 2.925], [9.083, 8.322, 8.907], [10.195, 9.006, 1.636], [0.35, 1.229, 10.233], [10.073, 9.389, 5.569], [9.173, 3.677, 5.124], [6.419, 8.44, 0.756], [5.766, 5.982, 8.641]]}}, "structure_relaxed_by_dft": {"cubic_cell_side_angstrom": 10.767, "positions_angstrom": {"Al": [[3.689, 7.013, 10.655], [2.7, 4.456, 9.329], [4.473, 8.405, 6.146], [2.091, 4.054, 1.124], [4.345, 2.002, 10.49]], "Nb": [[7.314, 7.54, 6.115], [0.445, 6.641, 6.866], [4.232, 10.339, 1.766], [9.311, 1.57, 7.724], [3.255, 1.937, 3.716], [2.045, 9.005, 8.477], [7.525, 10.069, 3.432], [2.056, 8.885, 3.99], [7.584, 3.817, 0.441]], "O": [[4.182, 1.631, 8.824], [10.422, 0.246, 1.02], [2.482, 3.669, 7.802], [3.242, 3.369, 10.639], [10.266, 2.07, 6.038], [5.729, 10.395, 0.392], [1.278, 9.254, 2.345], [3.762, 8.171, 4.585], [1.363, 5.01, 10.31], [4.174, 5.349, 4.24], [8.509, 5.419, 1.331], [0.449, 7.651, 5.064], [7.839, 6.778, 9.218], [2.122, 7.023, 3.244], [10.237, 7.996, 10.677], [6.639, 3.787, 2.079], [6.035, 9.049, 5.595], [4.056, 8.445, 1.328], [5.031, 0.706, 6.457], [8.63, 2.271, 0.421], [0.741, 4.986, 1.898], [1.662, 10.683, 9.251], [9.668, 10.279, 3.556], [2.006, 7.051, 7.654], [3.373, 0.759, 0.649], [6.668, 6.513, 4.548], [6.833, 4.5, 9.579], [3.427, 5.829, 1.22], [6.101, 2.231, 0.014], [0.327, 3.719, 4.312], [0.807, 2.568, 0.986], [1.478, 5.429, 5.713], [8.322, 8.474, 4.611], [10.18, 7.092, 2.414], [7.306, 5.701, 6.942], [5.364, 7.465, 10.055], [9.376, 4.39, 10.136], [3.857, 5.75, 9.306], [7.151, 3.761, 4.856], [5.254, 6.943, 6.78], [8.968, 10.713, 6.64], [9.564, 0.481, 9.361], [5.885, 9.43, 2.749], [10.308, 6.447, 8.707], [2.45, 8.104, 10.013], [5.13, 4.201, 7.325], [7.156, 0.623, 4.753], [2.603, 2.215, 5.617], [8.148, 8.553, 2.021], [1.423, 1.354, 3.44], [4.888, 2.849, 4.738], [4.927, 1.329, 2.705], [0.158, 2.401, 8.448], [7.918, 9.375, 10.329], [7.327, 0.98, 8.42], [3.308, 10.462, 3.473], [2.937, 3.335, 2.625], [7.273, 8.83, 7.676], [9.26, 5.569, 4.302], [0.208, 8.871, 7.683], [9.205, 7.58, 6.712], [3.514, 9.224, 7.355], [8.35, 3.155, 7.362], [1.205, 9.998, 5.254], [6.18, 6.812, 1.984], [7.598, 0.572, 2.1], [8.845, 2.492, 3.468], [10.212, 4.797, 6.837]], "Zr": [[7.477, 0.682, 10.485], [6.733, 10.678, 6.754], [4.164, 2.396, 7.08], [6.598, 2.334, 3.457], [8.768, 5.033, 8.36], [10.515, 1.66, 2.568], [4.21, 6.678, 2.858], [5.604, 4.882, 5.482], [0.561, 5.763, 3.746], [10.458, 5.885, 0.34], [1.109, 3.401, 6.336], [8.085, 6.621, 2.93], [9.064, 8.321, 8.893], [10.188, 9.056, 1.642], [0.529, 1.279, 10.173], [10.085, 9.399, 5.536], [9.137, 3.671, 5.127], [6.407, 8.459, 0.714], [5.749, 5.982, 8.623]]}}, "run_times": ["melt and quench on the learned potential PET-MAD-S 1.6 (with VASP's single points, to correct its pressure), 6 runs (100 to 103 atoms): 5,716 to 7,859 s each on 4 vCPUs (AMD EPYC).", "r²SCAN+rVV10 relaxation in VASP, 6 runs (100 to 103 atoms): 296 to 1,296 s each on 16 vCPUs (AMD EPYC, Intel Xeon).", "r²SCAN response to a field in VASP, 4 runs (100 to 101 atoms): 1,441 to 2,688 s each on 16 vCPUs (AMD EPYC).", "r²SCAN+rVV10 force constants in VASP, 4 runs (100 to 101 atoms): 677 to 1,364 s each on 16 vCPUs (AMD EPYC).", "r²SCAN+rVV10 elastic constants in VASP, 6 runs (100 to 103 atoms): 777 to 1,376 s each on 16 vCPUs (AMD EPYC).", "HSE06 levels in VASP, 4 runs (100 to 101 atoms): 185 to 328 s each on 16 vCPUs (AMD EPYC, Intel Xeon).", "r²SCAN optical spectrum in VASP, 4 runs (100 to 101 atoms): 594 to 937 s each on 16 vCPUs (AMD EPYC, Intel Xeon)."]}